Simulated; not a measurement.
{"formula": "Co2Ni3", "space_group": "I4/mmm", "property": "plasma frequency and Fermi velocity", "method": {"name": "r²SCAN", "program": "The DFT code and BoltzTraP2 26.3.1", "known_error": "In our tests on 28 metals, its plasma frequencies missed the measured ones by 13% in the median and were mostly too high, most of all in the magnets Fe and FeSn, at 1.7 and 2.6 times the measured."}, "notes": ["BoltzTraP2 interpolated the bands from 354 irreducible k-points. The sums over the Fermi surface are at 300 K, without spin–orbit coupling. The plasma frequency is Drude's, unscreened. All electrons are taken to have one mean free path λ, which isn't calculated. Correlations that make electrons heavier are left out.", "These are the figures of the magnetic order that is given, and can change much with that order.", "The remaining notes are on the crystal's structure and ground state.", "r²SCAN puts the magnetic metals Cr, Fe and Co too low in energy beside many of their compounds, so one that has been made can seem unstable, most of all where that element is among its competing phases.", "r²SCAN can give a metal moments that are too large, or that the real one lacks, and can choose the wrong order."], "values": {"plasma_frequency_eV": 7.0, "rms_fermi_velocity_1e5_m_per_s": 5.27, "resistivity_times_mean_free_path_1e-16_ohm_m2": 6.6, "lowest_plasma_frequency_eV": 6.7, "highest_plasma_frequency_eV": 7.15, "resistivity_times_mean_free_path_along_best_axis_1e-16_ohm_m2": 5.74, "resistivity_times_mean_free_path_along_worst_axis_1e-16_ohm_m2": 9.39, "spin_polarisation_of_current_percent": 52}, "structure": {"cell": {"a": 2.442, "c": 17.765}, "sites": [["Co", "4e", 0, 0, 0.3991], ["Ni", "2a", 0, 0, 0], ["Ni", "4e", 0, 0, 0.2]], "relaxed_in": "r²SCAN", "starting_structure": "a calculated one from the Alexandria database"}, "ground_state": {"method": "r²SCAN", "program": "dft", "energy_above_hull_meV_per_atom": 8, "magnetic_order": "ferromagnetic"}, "notes_on_the_results": {"notes": ["The plasma frequency is 7.15 eV in the ab plane and 6.70 along c, with a root mean square of 7.00.", "The resistivity times λ is 5.74 × 10⁻¹⁶ Ω m² in the ab plane and 9.39 along c, with a harmonic mean of 6.60.", "The mean plasma frequency is 6.10 eV for the majority spin and 3.45 eV for the minority spin, which add in squares. In these sums the two spins have 0.13 and 0.58 states per eV and atom, with root-mean-square velocities of 10.6 and 2.88 × 10⁵ m/s. With one relaxation time, the current's spin polarisation is 52%, in favour of the majority spin."]}, "run_times": {"this_property": ["r²SCAN single point with band energies (5 atoms, 1,600 k-points, bands at 157 k-points, spin-polarised): 20 s on 4 vCPUs (AMD EPYC).", "r²SCAN single point with band energies, 2 runs (5 atoms, 1,600 k-points, spin-polarised): 11 s (bands at 354 k-points) and 12 s (bands at 320 k-points) on 16 vCPUs (AMD EPYC).", "BoltzTraP2, band interpolation and Boltzmann transport, 2 runs (5 atoms, 16 bands): 25 s (354 irreducible k-points) and 34 s (157 irreducible k-points) on 4 vCPUs (AMD EPYC).", "Together these used 11 vCPU-minutes."]}}